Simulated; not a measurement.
{"formula": "SrBi6O4(PO4)4", "space_group": "P-1", "property": "phonon spectrum", "method": {"name": "harmonic phonons by finite displacements in r²SCAN", "program": "The DFT code for the forces and phonopy 4.13 for the interpolation, with our own scripts for the force constants and sums", "known_error": "In our tests of r²SCAN on insulators without moments, the highest optical frequency at Γ, without any longitudinal shift, was typically 1.3% from the measured one (91 crystals) and the entropy at 298 K 1.2% (62), with nine in ten within about 6 and 4%, but one soft polar mode was 30% too low."}, "notes": ["The force constants are from frozen waves at 8 distinct wavevectors, on a superlattice that is at least 13 Å across.", "The LO–TO splitting is from Born charges and ε∞ found by perturbation theory with r²SCAN.", "The optical frequencies at Γ are without the shift of the longitudinal modes.", "The sums over the modes are given whether or not the crystal survives to each temperature, and leave out anharmonicity and thermal expansion.", "An instability between the calculated wavevectors could be missed, as could a weak one to a uniform strain.", "The Debye temperature is that of a Debye spectrum with the same mean frequency, and can lie far from the usual one, which rests on the sound waves.", "The dispersion's lines are in the reciprocal axes of the conventional cell, and run from Γ up to the wave that doubles the primitive cell. A point with * is interpolated, which is least sure for the lowest branches, and can make a real mode imaginary. At ζ = 0 the longitudinal modes have their shift for that direction. Only the lowest and the highest modes are listed, and … stands for the rest.", "Wavevectors q are in the reciprocal axes of the conventional cell.", "The vibrations are calculated without spin–orbit coupling, which can shift them with such heavy atoms.", "The remaining notes are on the crystal's structure and ground state.", "With spin–orbit coupling a gap in r²SCAN is usually too narrow, so it needn't be nearer the real one than the gap without."], "structure": {"cell": {"a": 6.979, "b": 7.625, "c": 9.215, "alpha": 107.25, "beta": 93.22, "gamma": 112.18}, "sites": [["Sr", "1a", 0, 0, 0], ["Bi", "2i", 0.1941, 0.6954, 0.6731], ["Bi", "2i", 0.3322, 0.1262, 0.5102], ["Bi", "2i", 0.4352, 0.7892, 0.0837], ["P", "2i", 0.0475, 0.2684, 0.7581], ["P", "2i", 0.3456, 0.3982, 0.2576], ["O", "2i", 0.0477, 0.7891, 0.4142], ["O", "2i", 0.1228, 0.8269, 0.1556], ["O", "2i", 0.1288, 0.261, 0.2782], ["O", "2i", 0.1493, 0.5005, 0.8333], ["O", "2i", 0.2123, 0.1779, 0.76], ["O", "2i", 0.3226, 0.9057, 0.9011], ["O", "2i", 0.353, 0.3261, 0.0844], ["O", "2i", 0.3737, 0.6196, 0.314], ["O", "2i", 0.4449, 0.9702, 0.6343], ["O", "2i", 0.4805, 0.6218, 0.6457]], "relaxed_in": "r²SCAN", "starting_structure": "a measured one from the Crystallography Open Database"}, "values": {"has_imaginary_modes": false, "highest_frequency_cm-1": 1116, "optical_frequencies_at_gamma_cm-1": [41, 57, 62, 66, 68, 70, 79, 80, 82, 90, 95, 99, 100, 107, 118, 121, 123, 127, 133, 133, 135, 142, 147, 147, 154, 156, 163, 172, 172, 177, 186, 188, 190, 197, 203, 205, 220, 225, 244, 251, 265, 269, 290, 309, 311, 334, 349, 378, 388, 392, 395, 399, 422, 423, 438, 442, 458, 464, 486, 508, 514, 526, 528, 549, 550, 550, 553, 556, 567, 581, 582, 589, 589, 603, 931, 933, 956, 956, 964, 970, 978, 980, 986, 989, 1003, 1009, 1017, 1023, 1043, 1058], "highest_longitudinal_frequency_at_gamma_cm-1": 1115, "frequencies_at_zone_boundary_cm-1": {"q = (0, 1/2, 0)": [33, 39, 41, 52, 56, 60, 67, 74, 77, 78, 80, 81, 86, 89, 101, 108, 109, 113, 117, 121, 124, 128, 131, 139, 142, 143, 147, 150, 160, 162, 168, 177, 179, 185, 188, 194, 197, 209, 215, 232, 233, 242, 250, 263, 264, 291, 309, 313, 330, 357, 381, 382, 391, 396, 409, 421, 424, 435, 448, 467, 479, 491, 511, 530, 530, 540, 547, 550, 556, 556, 560, 568, 577, 582, 590, 599, 602, 931, 933, 956, 956, 964, 968, 979, 980, 986, 989, 1000, 1011, 1018, 1036, 1053, 1115], "q = (0, 0, 1/2)": [35, 36, 46, 48, 53, 59, 66, 74, 77, 80, 82, 84, 88, 92, 95, 108, 117, 120, 122, 122, 127, 133, 140, 140, 142, 147, 148, 156, 158, 161, 164, 169, 184, 185, 191, 197, 208, 209, 218, 224, 228, 248, 258, 262, 270, 291, 317, 329, 346, 365, 377, 384, 386, 393, 399, 425, 427, 435, 454, 456, 460, 498, 503, 527, 528, 535, 548, 552, 554, 555, 561, 564, 577, 586, 590, 600, 604, 932, 933, 955, 957, 963, 970, 977, 981, 990, 1000, 1005, 1015, 1026, 1029, 1060, 1072], "q = (1/2, 1/2, 1/2)": [36, 52, 53, 57, 58, 62, 65, 66, 72, 85, 86, 88, 90, 95, 107, 112, 115, 118, 121, 122, 132, 133, 140, 141, 142, 145, 148, 157, 159, 168, 175, 177, 180, 189, 200, 202, 210, 214, 217, 242, 243, 247, 250, 264, 269, 293, 319, 322, 336, 359, 375, 382, 390, 396, 410, 427, 429, 434, 449, 456, 456, 492, 502, 519, 529, 532, 544, 554, 557, 559, 566, 566, 576, 578, 587, 598, 604, 931, 932, 951, 952, 964, 968, 978, 984, 996, 1001, 1001, 1029, 1041, 1047, 1061, 1065], "q = (1/2, 1/2, 0)": [37, 37, 47, 50, 56, 62, 71, 74, 80, 82, 83, 87, 93, 94, 98, 113, 117, 118, 121, 123, 124, 126, 132, 142, 150, 150, 155, 163, 169, 173, 175, 178, 182, 185, 192, 201, 207, 212, 219, 241, 247, 250, 256, 261, 270, 296, 299, 316, 329, 363, 379, 383, 388, 391, 410, 419, 435, 438, 452, 454, 467, 496, 505, 506, 528, 533, 547, 549, 556, 557, 561, 572, 576, 587, 587, 594, 601, 931, 932, 951, 952, 963, 967, 986, 986, 994, 996, 1008, 1019, 1040, 1041, 1049, 1096], "q = (1/2, 0, 0)": [39, 41, 48, 58, 66, 68, 70, 71, 76, 79, 84, 84, 86, 92, 100, 107, 114, 116, 117, 120, 125, 129, 134, 138, 148, 153, 153, 159, 160, 169, 170, 177, 180, 194, 194, 197, 214, 215, 230, 233, 247, 248, 255, 260, 271, 296, 296, 314, 336, 375, 376, 389, 392, 396, 404, 422, 423, 433, 449, 451, 463, 500, 507, 521, 534, 542, 547, 549, 552, 555, 558, 572, 575, 584, 585, 593, 601, 931, 932, 951, 951, 966, 970, 982, 984, 999, 1002, 1007, 1014, 1042, 1042, 1052, 1087], "q = (1/2, 0, 1/2)": [40, 42, 52, 54, 55, 63, 68, 71, 73, 80, 84, 87, 90, 100, 100, 105, 107, 115, 119, 124, 127, 128, 137, 143, 145, 151, 153, 163, 164, 167, 177, 180, 182, 190, 192, 199, 205, 216, 219, 241, 241, 251, 256, 263, 263, 289, 307, 323, 343, 378, 379, 380, 387, 390, 411, 425, 432, 439, 446, 446, 464, 489, 503, 514, 535, 543, 547, 550, 552, 553, 565, 567, 575, 576, 593, 600, 601, 931, 931, 951, 951, 968, 969, 979, 986, 995, 1001, 1011, 1016, 1031, 1036, 1068, 1081], "q = (0, 1/2, 1/2)": [40, 43, 46, 51, 55, 57, 67, 68, 72, 79, 79, 82, 86, 92, 95, 102, 105, 114, 125, 127, 127, 128, 131, 140, 142, 144, 153, 157, 163, 167, 169, 177, 180, 189, 189, 191, 202, 203, 214, 219, 236, 242, 254, 262, 269, 289, 309, 314, 339, 353, 386, 388, 392, 398, 409, 424, 427, 436, 458, 464, 469, 491, 496, 518, 533, 534, 547, 551, 554, 556, 558, 565, 582, 584, 588, 600, 607, 932, 932, 956, 956, 964, 966, 979, 980, 983, 992, 1001, 1008, 1031, 1037, 1067, 1082]}, "dispersion_cm-1": {"(ζ, 0, 0)": {"ζ = 0": [0, 0, 0, 41, 58, 62, 66, 68, 70, 80, 81, 87, 90, 95, 99, 100, 112, "…", 1017, 1020, 1040, 1058, 1091], "ζ = 1/4*": [26, 31, 43, 50, 60, 64, 66, 68, 72, 79, 81, 86, 88, 91, 103, "…", 1015, 1029, 1042, 1054, 1089], "ζ = 1/2": [39, 41, 48, 58, 65, 68, 70, 71, 76, 79, 84, 84, 86, 92, 100, "…", 1014, 1042, 1042, 1052, 1087]}, "(0, ζ, 0)": {"ζ = 0": [0, 0, 0, 41, 58, 62, 67, 70, 70, 79, 80, 82, 90, 95, 99, 100, 111, "…", 1010, 1017, 1031, 1058, 1116], "ζ = 1/4*": [24, 26, 39, 48, 57, 60, 66, 71, 72, 78, 82, 84, 88, 92, 97, "…", 1009, 1016, 1036, 1055, 1116], "ζ = 1/2": [33, 39, 41, 52, 56, 60, 67, 74, 77, 78, 80, 81, 86, 89, 101, "…", 1011, 1018, 1036, 1053, 1115]}, "(0, 0, ζ)": {"ζ = 0": [0, 0, 0, 41, 62, 62, 67, 70, 78, 80, 81, 90, 95, 95, 99, 101, 114, "…", 1017, 1023, 1031, 1058, 1074], "ζ = 1/4*": [22, 24, 34, 43, 56, 62, 66, 72, 78, 80, 81, 88, 90, 93, 99, "…", 1016, 1025, 1030, 1059, 1073], "ζ = 1/2": [35, 36, 46, 48, 53, 59, 66, 74, 77, 80, 82, 84, 88, 92, 95, "…", 1015, 1026, 1029, 1060, 1072]}}, "density_of_states": {"bin_width_cm-1": 100, "percent_of_modes": [16, 23, 11, 9, 9, 15, 1, 0, 0, 10, 7, 0]}, "mean_frequency_cm-1": 401, "mean_frequency_by_element_cm-1": {"Sr": 135, "Bi": 101, "P": 628, "O": 459}, "debye_temperature_of_the_mean_frequency_K": 770, "widest_gap_cm-1": 323, "branch_groups": [{"branches": 45, "range_cm-1": [0, 274], "kinetic_energy_percent": {"O": 46, "Bi": 39}}, {"branches": 32, "range_cm-1": [287, 607], "kinetic_energy_percent": {"O": 89, "P": 10}}, {"branches": 2, "range_cm-1": [930, 933], "kinetic_energy_percent": {"O": 99}}, {"branches": 14, "range_cm-1": [949, 1116], "kinetic_energy_percent": {"O": 63, "P": 37}}], "zero_point_energy_meV_per_atom": 74.6, "vibrational_free_energy_meV_per_atom": {"50 K": 74, "100 K": 72, "200 K": 60, "298 K": 40, "600 K": -53, "1000 K": -231}, "vibrational_entropy_J_per_K_mol_atoms": {"50 K": 2.6, "100 K": 7.4, "200 K": 15.6, "298 K": 22.2, "600 K": 36.4, "1000 K": 48.3}, "isochoric_heat_capacity_J_per_K_mol_atoms": {"50 K": 4.6, "100 K": 9.2, "200 K": 14.8, "298 K": 18.0, "600 K": 22.4, "1000 K": 23.9}, "isochoric_specific_heat_at_298_K_J_per_g_K": 0.313, "mean_on_site_force_constant_N_per_m": {"Sr": 117, "Bi": 188, "P": 962, "O": 277}, "rms_displacement_along_one_axis_at_298_K_Å": {"Sr": 0.098, "Bi": 0.089, "P": 0.077, "O": 0.104}, "rms_displacement_along_one_axis_at_0_K_Å": {"Sr": 0.042, "Bi": 0.033, "P": 0.041, "O": 0.061}, "rms_displacement_by_axis_at_298_K_Å": {"Sr": {"a": 0.097, "b": 0.094, "c": 0.108}, "Bi": {"a": 0.085, "b": 0.086, "c": 0.094}, "P": {"a": 0.074, "b": 0.077, "c": 0.079}, "O": {"a": 0.102, "b": 0.105, "c": 0.102}}}, "ground_state": {"method": "r²SCAN", "program": "dft", "energy_above_hull_meV_per_atom": 0, "magnetic_order": "none"}, "notes_on_the_results": {"notes": ["The zone's boundary is listed only where a wave doubles the cell. The softest mode there has 81% of its kinetic energy on Bi and 12% on O.", "The remaining notes are on the crystal's structure and ground state.", "Without spin–orbit coupling, a wide gap in r²SCAN of an oxide of Bi is typically within about 10% of the measured edge of absorption."]}, "run_times": {"this_property": ["r²SCAN single point, 433 runs: from 12 s (31 atoms, 32 k-points) to 82 s (62 atoms, 16 k-points) on 16 vCPUs, summing to 3.9 h.", "r²SCAN DFPT permittivity and Born charges with their ground state (31 atoms, 24 k-points, further k-points of its own for the field's response): 35 s on 16 vCPUs (AMD EPYC).", "phonopy, phonon spectrum and thermal properties from given force constants (31 atoms): 15 s on 4 vCPUs (AMD EPYC).", "phonopy, phonon density of states from given force constants (31 atoms): 7 s on 4 vCPUs (AMD EPYC).", "phonopy, phonon dispersion from given force constants (31 atoms): 2 s on 4 vCPUs (AMD EPYC).", "Together these used 62 vCPU-hours."]}}